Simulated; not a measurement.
{"formula": "Ta2Ge", "space_group": "Pnma", "property": "dilute substitutional solute", "of": {"solute": "B", "on_the_site_of": "Ge"}, "method": {"name": "r²SCAN supercell, relaxed in a fixed cell and corrected for its strain", "program": "dft", "known_error": "In pure non-magnetic metals, plain r²SCAN missed 22 measured heats of solution by 0.13 eV on average and up to 0.5, 32 changes of volume by 0.6 Å³ and up to 3.8, with transition metals' the worst, and 18 bindings with a vacancy by 0.07 eV and up to 0.2, and all three heats at saturation were 0.3 to 0.7 eV too high; no compound was checked."}, "notes": ["One atom of B took the place of one of Ge in a supercell of 48 atoms that repeats every 9.8 Å, and the atoms were relaxed in the fixed cell.", "The values leave out spin–orbit coupling."], "structure": {"cell": {"a": 6.804, "b": 3.522, "c": 8.443}, "sites": [["Ta", "4c", 0.0444, 0.25, 0.169], ["Ta", "4c", 0.1393, 0.25, 0.563], ["Ge", "4c", 0.2493, 0.25, 0.8584]], "relaxed_in": "r²SCAN", "starting_structure": "a calculated one from the Open Quantum Materials Database"}, "values": {"replaces": "Ge", "heat_of_solution_from_its_element_eV": -0.78, "chemical_potential_of_the_replaced_atom_for_that_heat_from_its_element_eV": -0.87, "heat_of_solution_at_saturation_eV": 1.05, "change_of_volume_Å3_per_solute_atom": -8.6}, "ground_state": {"method": "r²SCAN", "program": "dft", "energy_above_hull_meV_per_atom": 6, "magnetic_order": "none"}, "notes_on_the_results": {"notes": ["Its heat of solution on Ge is −0.78 eV, counted from α-rhombohedral B (space group R-3m), so dissolving it gives off heat. That is for the growth of the host that favours the solute most, with a chemical potential, counted from the element at 0 K, of −0.87 eV for Ge, in equilibrium with solid Ta₅Ge₃ from our own calculations and solid Ta₃Ge from the Materials Project. At saturation the heat on Ge is 1.05 eV, with chemical potentials, counted from the elements at 0 K, of −1.83 eV for B and −0.87 eV for Ge, in equilibrium with solid Ta₅Ge₃ from our own calculations and solid Ta₅GeB₂ from the Materials Project. That heat depends on how stable solid Ta₅Ge₃ really is, for which only a predicted structure was used. The higher the heat at saturation, the less dissolves there. The other elements' sites weren't calculated, and may be cheaper.", "Relaxing moves the nearest atoms: 9 Ta by 0.05 to 0.17 Å inwards. The B ends 0.10 Å off the site, and as nearest neighbours has 9 Ta at 2.47 to 3.01 Å. By the cell's stress and the host's bulk modulus, each atom of B would shrink the crystal by 8.6 Å³, or 51% of a mean atom's volume. For the fixed cell's strain, 0.04 eV has been taken off its energy there. This state has no moments, and no run started with one on the solute.", "No site between the atoms was calculated, and B usually prefers one in a metal. The cell was relaxed again after the B had been pushed 0.3 Å off its place, so that no symmetry could hold it. That gained no more than 0.02 eV. A lower form may still have been missed. Zero-point motion and the entropy of vibrations are left out."]}, "run_times": {"this_property": ["Choice of a supercell: 3 s on 16 vCPUs (AMD EPYC).", "r²SCAN single point, 5 runs: from 12 s (12 atoms, 864 k-points) to 2.2 min (48 atoms, 6×6×6 k-mesh) on 16 vCPUs, summing to 4.2 min.", "r²SCAN relaxation in a fixed cell, 3 runs (48 atoms, 3×3×3 k-mesh): from 31 s (5 steps) to 79 s (6 steps) on 16 vCPUs, summing to 2.9 min.", "Together these used 1.9 vCPU-hours.", "Its runs, timed or not, include those on the perfect crystal, but not any shared ones behind its elements' energies and its competing phases."]}}